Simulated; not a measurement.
{"formula": "Ca2Ag3Al5", "space_group": "P-4m2", "property": "plasma frequency and Fermi velocity", "method": {"name": "r²SCAN", "program": "The DFT code and BoltzTraP2 26.3.1", "known_error": "In our tests on 28 metals, its plasma frequencies missed the measured ones by 13% in the median and were mostly too high, most of all in the magnets Fe and FeSn, at 1.7 and 2.6 times the measured."}, "notes": ["BoltzTraP2 interpolated the bands from 654 irreducible k-points. The sums over the Fermi surface are at 300 K, without spin–orbit coupling. The plasma frequency is Drude's, unscreened. All electrons are taken to have one mean free path λ, which isn't calculated. Correlations that make electrons heavier are left out."], "values": {"plasma_frequency_eV": 5.1, "rms_fermi_velocity_1e5_m_per_s": 6.99, "resistivity_times_mean_free_path_1e-16_ohm_m2": 14.6, "lowest_plasma_frequency_eV": 3.92, "highest_plasma_frequency_eV": 5.6, "resistivity_times_mean_free_path_along_best_axis_1e-16_ohm_m2": 12.8, "resistivity_times_mean_free_path_along_worst_axis_1e-16_ohm_m2": 20.5}, "structure": {"cell": {"a": 4.135, "c": 12.16}, "sites": [["Ca", "2g", 0, 0.5, 0.2477], ["Ag", "1a", 0, 0, 0], ["Ag", "2g", 0, 0.5, 0.8495], ["Al", "1b", 0.5, 0.5, 0], ["Al", "1c", 0.5, 0.5, 0.5], ["Al", "1d", 0, 0, 0.5], ["Al", "2g", 0, 0.5, 0.6393]], "relaxed_in": "r²SCAN", "starting_structure": "a calculated one from the Alexandria database"}, "ground_state": {"method": "r²SCAN", "program": "dft", "energy_above_hull_meV_per_atom": 101, "magnetic_order": "none"}, "notes_on_the_results": {"notes": ["The plasma frequency is 5.60 eV in the ab plane and 3.92 along c, with a root mean square of 5.10. On their own k-mesh, these sums have 0.42 states per eV and atom at the Fermi level.", "The resistivity times λ is 12.8 × 10⁻¹⁶ Ω m² in the ab plane and 20.5 along c, with a harmonic mean of 14.6."]}, "run_times": {"this_property": ["r²SCAN single point with band energies (10 atoms, 200 k-points, bands at 50 k-points): 27 s on 4 vCPUs (Intel Xeon).", "r²SCAN single point with band energies, 6 runs (10 atoms, 200 k-points): from 11 s (bands at 266 k-points) to 33 s (bands at 320 k-points) on 16 vCPUs, summing to 2.2 min.", "BoltzTraP2, band interpolation and Boltzmann transport, 4 runs (10 atoms, 7 bands): from 8 s (50 irreducible k-points) to 15 s (654 irreducible k-points) on 4 vCPUs (Intel Xeon), summing to 47 s.", "Together these used 40 vCPU-minutes."]}}